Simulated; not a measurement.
{"formula": "Y2CoIrAl", "space_group": "Imm2", "property": "electric field gradients and quadrupole couplings", "method": {"name": "r²SCAN", "program": "dft", "known_error": "These runs use the DFT code's usual PAW data, as the ground state did."}, "notes": ["The gradients are for atoms at rest. Vzz is the tensor's principal value of largest size. A coupling is the size of eQVzz/h, for the isotope's tabulated quadrupole moment Q (Stone, IAEA, INDC(NDS)-0833, 2021).", "Spin–orbit coupling is left out, which can move the gradients at and beside Ir. In our tests it moved some heavy elements' by next to nothing, and Bi's in Bi₂Se₃ by over half.", "The gradients are those of the magnetic state, whose order, uneven filling of the orbitals or slight distortion can give a site a gradient or an asymmetry that the structure's symmetry forbids. Where it makes a site's atoms differ, the largest is given. An NQR line leaves out the hyperfine field of that order, which would split it.", "The remaining notes are on the crystal's structure and ground state.", "r²SCAN puts the magnetic metals Cr, Fe and Co too low in energy beside many of their compounds, so one that has been made can seem unstable, most of all where that element is among its competing phases.", "r²SCAN can give a metal moments that are too large, or that the real one lacks, and can choose the wrong order."], "caution": "Some of these results are doubtful; see the notes after them.", "structure": {"cell": {"a": 4.174, "b": 8.5, "c": 5.513}, "sites": [["Y", "4d", 0, 0.2946, 0], ["Co", "2a", 0, 0, 0.2691], ["Ir", "2a", 0, 0, 0.7154], ["Al", "2b", 0, 0.5, 0.5023]], "relaxed_in": "r²SCAN", "starting_structure": "a calculated one from the Open Quantum Materials Database"}, "values": {"sites": {"Y": {"Vzz_1e21_V_per_m2": -7.19, "asymmetry": 0.62}, "Co": {"Vzz_1e21_V_per_m2": 2.82, "asymmetry": 0.49, "isotope": "59Co", "quadrupole_coupling_size_MHz": 28.6, "highest_NQR_line_MHz": 5.98}, "Ir": {"Vzz_1e21_V_per_m2": -25.5, "asymmetry": 0.82, "Vzz_axis": "along c (towards a neighbouring Co)", "isotope": "191Ir", "quadrupole_coupling_size_MHz": 504, "highest_NQR_line_MHz": 279}, "Al": {"Vzz_1e21_V_per_m2": 3.33, "asymmetry": 0.78, "isotope": "27Al", "quadrupole_coupling_size_MHz": 11.8, "highest_NQR_line_MHz": 3.24}}}, "ground_state": {"method": "r²SCAN", "program": "dft", "energy_above_hull_meV_per_atom": 52, "magnetic_order": "ferromagnetic"}, "notes_on_the_results": {"notes": ["By Löwdin's projections in the DFT code, Ir's d orbitals hold 8.15 electrons, and dxy + dx²−y² − (dxz + dyz)/2 − dz² is +0.12, with z along the axis of Vzz. These counts move charge from anions to cations, so they compare only between sites with like neighbours, and to about 0.03 electron. A positive imbalance makes Vzz more positive, but uneven p orbitals, which aren't counted, often outweigh it.", "The gradient at Ir is less sure than the known error says.", "At Y, Co and Al, a coarser mesh of k-points may change the gradient by up to a quarter, or by 0.04 × 10²¹ V/m² where it is small.", "Where the asymmetry is near 1, Vzz's sign and axis say little."]}, "run_times": {"this_property": ["r²SCAN single point with electric field gradients (5 atoms, 4,000 k-points, spin-polarised): 99 s on 16 vCPUs (Intel Xeon).", "r²SCAN single point with electric field gradients on a coarser k-mesh as a check (5 atoms, 1,944 k-points, spin-polarised): 3.7 min on 4 vCPUs (Intel Xeon).", "r²SCAN single point (5 atoms, 1,536 k-points, spin-polarised): 48 s on 16 vCPUs (AMD EPYC).", "Together these used 54 vCPU-minutes."]}}